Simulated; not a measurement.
{"molecule": "Ru(O)H", "what": "How hydridooxoruthenium ionises, takes up an electron and breaks into ions, in the gas", "formula": "HORu", "about": "Each species is calculated as one molecule in vacuum, in its lowest form found. Molecules are chosen to fill series, and some have never been made.", "series": ["The ions of M(O)H, in the gas", "The ions of Ru(O)X, in the gas", "The ions of RuOₙH, in the gas", "The ions of Ru(O)Hₙ, in the gas", "Ions by the loss of O from M(O)H, in the gas", "Ions by the loss of O from Ru(O)X, in the gas", "Ions by the loss of O from Ru(O)Hₙ, in the gas", "Ions by the loss of H from M(O)H, in the gas", "Ions by the loss of X from Ru(O)X, in the gas", "Ions by the loss of H from RuOₙH, in the gas"], "method": {"program": "PySCF 2.15.1, with density fitting. Our own code converges most of its orbitals, by direct minimisation, moves the atoms, and does some of its sums in a faster order.", "structures": "Relaxed in ωB97X-D3(BJ) and def2-TZVP (def2-SVP on C and H past 12 atoms), with core potentials beyond Kr, and with diffuse s and p functions for an anion. Differences of its forces gave the harmonic vibrations. Hirshfeld's charges and spins rest on spherical, spin-restricted Hartree–Fock atoms in their ground configurations, with fractional fillings.", "search": "A neutral's shapes, conformers and spins were searched with the learned potential OrbMol-v2, and then with DFT. Each ion was relaxed in its likely spins, first in def2-SVP, from the neutral's structure, from forms that the potential proposed and, with up to 8 atoms, from stretched and bent ones. It's the lowest form that any start reached, even if its bonds changed. Other isomers weren't searched for, and may lie lower.", "energies": "Differences of single points on those structures, with all electrons and scalar relativity (X2C), in x2c-TZVPPall with diffuse s, p and d functions (on H, x2c-TZVPall with a diffuse s). Each electronic state is the lowest found in ωB97X-D3(BJ), and the other methods start from it. Open shells are unrestricted, and so is a singlet where that was found to lower it. The main method is ωB97M-V, whose VV10 term is added after convergence, and B2GP-PLYP is a double hybrid. Each species has the spin that is lowest in ωB97M-V, unless all three other functionals put another lower. PBE0, and r²SCAN more so, tend to spread a hole or an extra electron too widely, which makes such ions too stable. An anion counts only if it holds its electron, in ωB97M-V and at its own structure, since the energy of one that doesn't depends on the basis.", "CCSD(T)": "On BHandHLYP's determinant of the same state, in x2c-QZVPPall with diffuse s to f functions (on H, x2c-TZVPPall with diffuse s and p). The empty orbitals are cut to the natural ones with fillings over about 10⁻⁴, and MP2 adds the rest. The valence is correlated, with the outer core of groups 1 to 12 and the filled d shell of groups 13 and 14. It isn't extrapolated to a complete basis.", "shared_terms": "Every method's value includes the same spin–orbit shift, from two-component X2C with Boettger's screening, in a split-valence basis, with 30% exact and 70% non-collinear Slater exchange, whose spin part is scaled where a transition metal's spin would otherwise change. In tests that scaling itself lowered a state by up to 0.14 eV (2% of an ionisation energy), and which states had it isn't recorded. The shift can also miss much of a degenerate level's lowering, which matters most in small radicals of heavy metals. Adiabatic values and thresholds are for 0 K, with the same unscaled zero-point energies. Vertical ones have none. An affinity is positive where the anion lies below the neutral.", "neutrals_whose_search_was_refined_in_PBE0-D3(BJ)_in_dft": ["RuO"]}, "checks_against_measurements": ["On 24 measured vertical ionisation energies of transition metals' compounds (d⁰ and d¹⁰ halides and oxides, metallocenes and two carbonyls), ωB97M-V is off by a mean of 0.22 eV (2.3%), which passes the limit of 5% that was set beforehand, as do its trends. It had no case like this one, so this counts as unchecked.", "On 23 measured adiabatic ionisation energies of transition metals' compounds (small oxides, carbonyls, Cp compounds and three monofluorides), ωB97M-V is off by a mean of 0.22 eV (2.9%), which passes the limit of 5% that was set beforehand, as do its trends. It had no case like this one, so this counts as unchecked.", "On 36 measured adiabatic electron affinities of transition metals' compounds (mostly oxides and carbonyls, with only two halides), ωB97M-V is off by a mean of 0.20 eV (9.8%), which passes the limit of 12% that was set beforehand, as do its trends. It had no case like this one, so this counts as unchecked.", "On 14 measured vertical detachment energies (two thirds of them of metal halides' closed-shell anions), ωB97M-V is off by a mean of 0.13 eV (2.7%), but that is too few to judge. It gave no value for 1 more. Its mean signed error is -2.0%, and its largest is 0.22 eV. Its differences between related molecules are 17% off, and 5 of the 5 that are clearly not zero have the right sign. The other methods' mean errors are PBE0-D3(BJ) 11.1% on 14, r²SCAN-D4 15.0% on 14, B2GP-PLYP-D3(BJ) 5.4% on 14, CCSD(T) 1.2% on 14.", "On 16 measured thresholds of dissociative ionisation (of halomethanes, three hydrides and three carbonyls), ωB97M-V is off by a mean of 0.25 eV (2.1%), which passes the limit of 3% that was set beforehand, as do its trends. It had no case like this one, so this counts as unchecked.", "Vertical affinities and the other thresholds have no check of their own."], "check_of_the_search": "120 of these molecules, of up to 25 atoms, were drawn at random and calculated again from other starts, with twice the search. Of 63 main-group ones, 59 kept their ionisation energies and adiabatic affinity within 0.05 eV (about 0.5% of an ionisation energy), and in 1 a value changed by over 0.2 eV or only one search found the ion. Of 57 with a transition metal, 54 kept their ionisation energies and adiabatic affinity within 0.05 eV (about 0.5% of an ionisation energy), and in none a value changed by over 0.2 eV or only one search found the ion.", "check_in_a_second_code": "Psi4 1.11 repeated ωB97M-V's single points for 56 small molecules drawn at random, from its own first guess and with no search for the electronic state. Of 99 adiabatic ionisation energies and affinities, 88 agree within 0.02 eV (about 0.2% of an ionisation energy, or 1% of an affinity), and 9 differ by over 0.1 eV. In 8 of those Psi4's total energies are the higher, as they would be if it stopped in a higher state. The median difference is 0.3 meV. ", "doubts": ["Some of these results are doubtful; see the notes after them."], "ionisation": {"vertical_ionisation_energy": {"eV": {"ωB97M-V": 9.06, "PBE0-D3(BJ)": 9.2, "r²SCAN-D4": 9.24, "B2GP-PLYP-D3(BJ)": 9.14, "CCSD(T)": 8.99}, "agreement": "They agree on its sign, and span 0.25 eV (3% of ωB97M-V's).", "of_which_eV": {"spin–orbit": -0.07}}, "adiabatic_ionisation_energy": {"eV": {"ωB97M-V": 9.02, "PBE0-D3(BJ)": 9.17, "r²SCAN-D4": 9.26, "B2GP-PLYP-D3(BJ)": 9.01, "CCSD(T)": 9.02}, "agreement": "They agree on its sign, and span 0.25 eV (3% of ωB97M-V's).", "of_which_eV": {"zero-point": 0.02, "spin–orbit": -0.04}}, "the_ion's_relaxation_from_the_neutral's_structure_in_ωB97M-V_eV": -0.08, "the_orbital_that_is_emptied_in_ωB97M-V": {"percent_on": {"Ru 4d": 46, "O 2p": 24, "Ru 5s": 24, "beyond the free atoms' filled and partly filled shells": 4}, "rms_radius_Å": 1.4, "without_that_electron_it_is_a": "triplet"}}, "attachment": {"vertical_electron_affinity": {"eV": {"ωB97M-V": 1.31, "PBE0-D3(BJ)": 1.22, "r²SCAN-D4": 1.27, "B2GP-PLYP-D3(BJ)": 1.03, "CCSD(T)": 1.4}, "agreement": "They agree on its sign, and span 0.37 eV (28% of ωB97M-V's).", "of_which_eV": {"spin–orbit": 0.0}}, "adiabatic_electron_affinity": {"eV": {"ωB97M-V": 1.38, "PBE0-D3(BJ)": 1.27, "r²SCAN-D4": 1.32, "B2GP-PLYP-D3(BJ)": 1.17, "CCSD(T)": 1.45}, "agreement": "They agree on its sign, and span 0.28 eV (20% of ωB97M-V's).", "of_which_eV": {"zero-point": 0.02, "spin–orbit": 0.0}}, "anion's_vertical_detachment_energy": {"eV": {"ωB97M-V": 1.4, "PBE0-D3(BJ)": 1.3, "r²SCAN-D4": 1.34, "B2GP-PLYP-D3(BJ)": 1.18, "CCSD(T)": 1.45}, "agreement": "They agree on its sign, and span 0.27 eV (19% of ωB97M-V's).", "of_which_eV": {"spin–orbit": 0.0}}, "the_ion's_relaxation_from_the_neutral's_structure_in_ωB97M-V_eV": -0.04, "the_extra_electron's_orbital_in_the_relaxed_anion_in_ωB97M-V": {"percent_on": {"Ru 4d": 55, "Ru 5s": 38}, "rms_radius_Å": 1.7, "without_that_electron_it_is_a": "quartet"}}, "breaking": {"a_threshold_is": "The least energy that an electron has to bring, for two parts at rest in their lowest forms. An ion can appear later than that, since no barrier or rate of breaking is calculated, and attachment happens only at the molecule's resonances, which aren't calculated either. A negative threshold means that the step gives out energy. To break a bond into neutrals or an ion pair, an electron usually has to excite the molecule first, which can take several eV more than the energy given. Only the breaks that are listed were calculated, and another, such as one within a ligand or the loss of H2 or HX, may need less.", "breaks": [{"parts": [{"species": "RuH", "name": "ruthenium monohydride", "spins": {"RuH": "quartet", "RuH⁺": "quintet", "RuH⁻": "triplet"}, "in_ωB97M-V_eV": {"adiabatic ionisation energy": 8.23, "adiabatic electron affinity": 0.66}}, {"species": "O", "name": "oxygen atom", "spins": {"O": "triplet", "O⁺": "quartet", "O⁻": "doublet"}, "in_ωB97M-V_eV": {"adiabatic ionisation energy": 13.79, "adiabatic electron affinity": 1.47}}], "thresholds": [{"bond dissociation energy at 0 K": "Ru(O)H → RuH + O", "eV": {"ωB97M-V": 4.71, "PBE0-D3(BJ)": 4.79, "r²SCAN-D4": 5.35, "B2GP-PLYP-D3(BJ)": 5.11, "CCSD(T)": 4.99}, "agreement": "They agree on its sign, and span 0.64 eV (14% of ωB97M-V's).", "of_which_eV": {"zero-point": -0.11, "spin–orbit": -0.01}}, {"dissociative ionisation": "e⁻ + Ru(O)H → RuH⁺ + O + 2 e⁻", "eV": {"ωB97M-V": 12.93, "PBE0-D3(BJ)": 13.06, "r²SCAN-D4": 13.68, "B2GP-PLYP-D3(BJ)": 13.3, "CCSD(T)": 13.14}, "agreement": "They agree on its sign, and span 0.75 eV (6% of ωB97M-V's).", "of_which_eV": {"zero-point": -0.11, "spin–orbit": -0.02}, "dissociation_energy_of_Ru(O)H⁺_into_these_in_ωB97M-V_eV": 3.91}, {"dissociative ionisation": "e⁻ + Ru(O)H → RuH + O⁺ + 2 e⁻", "eV": {"ωB97M-V": 18.49, "PBE0-D3(BJ)": 18.62, "r²SCAN-D4": 19.04, "B2GP-PLYP-D3(BJ)": 18.76, "CCSD(T)": 18.49}, "agreement": "They agree on its sign, and span 0.55 eV (3% of ωB97M-V's).", "of_which_eV": {"zero-point": -0.11, "spin–orbit": -0.01}, "dissociation_energy_of_Ru(O)H⁺_into_these_in_ωB97M-V_eV": 9.47}, {"dissociative attachment": "e⁻ + Ru(O)H → RuH⁻ + O", "eV": {"ωB97M-V": 4.04, "PBE0-D3(BJ)": 4.19, "r²SCAN-D4": 4.64, "B2GP-PLYP-D3(BJ)": 4.6, "CCSD(T)": 4.25}, "agreement": "They agree on its sign, and span 0.60 eV (15% of ωB97M-V's).", "of_which_eV": {"zero-point": -0.12, "spin–orbit": -0.01}, "dissociation_energy_of_Ru(O)H⁻_into_these_in_ωB97M-V_eV": 5.42}, {"dissociative attachment": "e⁻ + Ru(O)H → RuH + O⁻", "eV": {"ωB97M-V": 3.24, "PBE0-D3(BJ)": 3.42, "r²SCAN-D4": 3.86, "B2GP-PLYP-D3(BJ)": 3.73, "CCSD(T)": 3.59}, "agreement": "They agree on its sign, and span 0.62 eV (19% of ωB97M-V's).", "of_which_eV": {"zero-point": -0.11, "spin–orbit": -0.02}, "dissociation_energy_of_Ru(O)H⁻_into_these_in_ωB97M-V_eV": 4.61}, {"ion pair": "e⁻ + Ru(O)H → RuH⁺ + O⁻ + e⁻", "eV": {"ωB97M-V": 11.47, "PBE0-D3(BJ)": 11.69, "r²SCAN-D4": 12.19, "B2GP-PLYP-D3(BJ)": 11.93, "CCSD(T)": 11.75}, "agreement": "They agree on its sign, and span 0.72 eV (6% of ωB97M-V's).", "of_which_eV": {"zero-point": -0.11, "spin–orbit": -0.02}}]}, {"parts": [{"species": "RuO", "name": "ruthenium monoxide", "spins": {"RuO": "quintet", "RuO⁺": "doublet", "RuO⁻": "quartet"}, "in_ωB97M-V_eV": {"adiabatic ionisation energy": 8.33, "adiabatic electron affinity": 1.32}}, {"species": "H", "name": "hydrogen atom", "spins": {"H": "doublet", "H⁺": "singlet", "H⁻": "singlet"}, "in_ωB97M-V_eV": {"adiabatic ionisation energy": 13.45, "adiabatic electron affinity": 0.76}}], "thresholds": [{"bond dissociation energy at 0 K": "Ru(O)H → RuO + H", "eV": {"ωB97M-V": 2.79, "PBE0-D3(BJ)": 2.68, "r²SCAN-D4": 2.81, "B2GP-PLYP-D3(BJ)": 2.68, "CCSD(T)": 2.78}, "agreement": "They agree on its sign, and span 0.13 eV (5% of ωB97M-V's).", "of_which_eV": {"zero-point": -0.17, "spin–orbit": -0.02}}, {"dissociative ionisation": "e⁻ + Ru(O)H → RuO⁺ + H + 2 e⁻", "eV": {"ωB97M-V": 11.12, "PBE0-D3(BJ)": 11.48, "r²SCAN-D4": 11.95, "B2GP-PLYP-D3(BJ)": 11.12, "CCSD(T)": 11.3}, "agreement": "They agree on its sign, and span 0.83 eV (7% of ωB97M-V's).", "of_which_eV": {"zero-point": -0.16, "spin–orbit": -0.1}, "dissociation_energy_of_Ru(O)H⁺_into_these_in_ωB97M-V_eV": 2.1}, {"dissociative ionisation": "e⁻ + Ru(O)H → RuO + H⁺ + 2 e⁻", "eV": {"ωB97M-V": 16.24, "PBE0-D3(BJ)": 16.32, "r²SCAN-D4": 16.42, "B2GP-PLYP-D3(BJ)": 16.26, "CCSD(T)": 16.38}, "agreement": "They agree on its sign, and span 0.18 eV (1% of ωB97M-V's).", "of_which_eV": {"zero-point": -0.17, "spin–orbit": -0.02}, "dissociation_energy_of_Ru(O)H⁺_into_these_in_ωB97M-V_eV": 7.22}, {"dissociative attachment": "e⁻ + Ru(O)H → RuO⁻ + H", "eV": {"ωB97M-V": 1.47, "PBE0-D3(BJ)": 1.5, "r²SCAN-D4": 1.55, "B2GP-PLYP-D3(BJ)": 1.51, "CCSD(T)": 1.33}, "agreement": "They agree on its sign, and span 0.22 eV (15% of ωB97M-V's).", "of_which_eV": {"zero-point": -0.17, "spin–orbit": -0.03}, "dissociation_energy_of_Ru(O)H⁻_into_these_in_ωB97M-V_eV": 2.85}, {"dissociative attachment": "e⁻ + Ru(O)H → RuO + H⁻", "eV": {"ωB97M-V": 2.02, "PBE0-D3(BJ)": 2.1, "r²SCAN-D4": 2.13, "B2GP-PLYP-D3(BJ)": 2.17, "CCSD(T)": 2.05}, "agreement": "They agree on its sign, and span 0.15 eV (7% of ωB97M-V's).", "of_which_eV": {"zero-point": -0.17, "spin–orbit": -0.02}, "dissociation_energy_of_Ru(O)H⁻_into_these_in_ωB97M-V_eV": 3.4}, {"ion pair": "e⁻ + Ru(O)H → RuO⁺ + H⁻ + e⁻", "eV": {"ωB97M-V": 10.36, "PBE0-D3(BJ)": 10.9, "r²SCAN-D4": 11.27, "B2GP-PLYP-D3(BJ)": 10.61, "CCSD(T)": 10.58}, "agreement": "They agree on its sign, and span 0.91 eV (9% of ωB97M-V's).", "of_which_eV": {"zero-point": -0.16, "spin–orbit": -0.1}}]}], "notes": ["In ωB97M-V the lowest dissociative ionisation here is e⁻ + Ru(O)H → RuO⁺ + H + 2 e⁻, at 11.12 eV. It's the lowest in the other methods too.", "In ωB97M-V the lowest dissociative attachment here is e⁻ + Ru(O)H → RuO⁻ + H, at 1.47 eV. It's the lowest in the other methods too."]}, "structures": [{"species": "Ru(O)H", "spin": "quartet", "⟨S²⟩_in_ωB97M-V": 3.76, "spins_relaxed": ["doublet", "quartet", "sextet"], "electronic_energies_of_other_low_spins_over_this_one_eV": {"doublet": {"ωB97M-V": 0.33, "PBE0-D3(BJ)": 0.43, "r²SCAN-D4": 0.41, "B2GP-PLYP-D3(BJ)": 0.51, "note": "This is a mixture of spins (⟨S²⟩ is 1.37 in ωB97M-V), so the pure doublet's gap may differ much."}}, "starts_relaxed": {"by the learned potential": 26, "by DFT": 15}, "in_ωB97X-D3(BJ)": {"parts": [{"part": "Ru", "count": 1, "Hirshfeld_charge_e": 0.45, "Hirshfeld_spin": 2.4}, {"part": "O", "count": 1, "distances_Å": {"Ru–O": 1.669}, "Hirshfeld_charge_e": -0.34, "Hirshfeld_spin": 0.59}, {"part": "H", "count": 1, "distances_Å": {"Ru–H": 1.595}, "Hirshfeld_charge_e": -0.11, "Hirshfeld_spin": 0.01}], "angles_degrees": {"H–Ru–O": [105]}, "zero_point_energy_eV": 0.227, "harmonic_wavenumbers_cm⁻¹": "591 1001 2066", "atoms_Å": "Ru 0.000 0.000 0.000; O 1.602 -0.085 -0.459; H -0.807 0.179 -1.364"}}, {"species": "Ru(O)H⁺", "spin": "triplet", "⟨S²⟩_in_ωB97M-V": 2.01, "spins_relaxed": ["singlet", "triplet", "quintet"], "electronic_energies_of_other_low_spins_over_this_one_eV": {"singlet": {"ωB97M-V": 0.05, "PBE0-D3(BJ)": 0.14, "r²SCAN-D4": 0.16, "B2GP-PLYP-D3(BJ)": 0.1, "note": "This is a mixture of spins (⟨S²⟩ is 0.43 in ωB97M-V), so the pure singlet's gap may differ much."}, "quintet": {"ωB97M-V": 0.32, "PBE0-D3(BJ)": 0.09, "r²SCAN-D4": 0.0, "B2GP-PLYP-D3(BJ)": 0.38}}, "starts_relaxed": {"by the learned potential": 60, "by DFT": 24}, "in_ωB97X-D3(BJ)": {"parts": [{"part": "Ru", "count": 1, "Hirshfeld_charge_e": 1.06, "Hirshfeld_spin": 1.51}, {"part": "O", "count": 1, "distances_Å": {"Ru–O": 1.612}, "Hirshfeld_charge_e": -0.08, "Hirshfeld_spin": 0.47}, {"part": "H", "count": 1, "distances_Å": {"Ru–H": 1.573}, "Hirshfeld_charge_e": 0.02, "Hirshfeld_spin": 0.02}], "angles_degrees": {"H–Ru–O": [106]}, "zero_point_energy_eV": 0.242, "harmonic_wavenumbers_cm⁻¹": "653 1095 2158", "atoms_Å": "Ru 0.000 0.000 0.000; O 1.551 -0.052 -0.438; H -0.815 0.208 -1.328"}}, {"species": "Ru(O)H⁻", "spin": "triplet", "⟨S²⟩_in_ωB97M-V": 2.01, "spins_relaxed": ["singlet", "triplet", "quintet", "septet"], "electronic_energies_of_other_low_spins_over_this_one_eV": {"quintet": {"ωB97M-V": 0.13, "PBE0-D3(BJ)": 0.14, "r²SCAN-D4": 0.32, "B2GP-PLYP-D3(BJ)": 0.14}, "singlet": {"ωB97M-V": 0.18, "PBE0-D3(BJ)": 0.25, "r²SCAN-D4": 0.29, "B2GP-PLYP-D3(BJ)": 0.09, "note": "This is a mixture of spins (⟨S²⟩ is 0.82 in ωB97M-V), so the pure singlet's gap may differ much. It's probably about twice as large."}}, "starts_relaxed": {"by the learned potential": 64, "by DFT": 25}, "in_ωB97X-D3(BJ)": {"parts": [{"part": "Ru", "count": 1, "Hirshfeld_charge_e": -0.29, "Hirshfeld_spin": 1.67}, {"part": "O", "count": 1, "distances_Å": {"Ru–O": 1.686}, "Hirshfeld_charge_e": -0.5, "Hirshfeld_spin": 0.32}, {"part": "H", "count": 1, "distances_Å": {"Ru–H": 1.631}, "Hirshfeld_charge_e": -0.21, "Hirshfeld_spin": 0.01}], "angles_degrees": {"H–Ru–O": [114]}, "zero_point_energy_eV": 0.205, "harmonic_wavenumbers_cm⁻¹": "556 886 1872", "atoms_Å": "Ru 0.000 0.000 0.000; O 1.662 -0.148 -0.244; H -0.853 0.197 -1.375"}}], "notes_on_the_results": {"doubts": ["ωB97M-V is 0.36 eV from CCSD(T) for e⁻ + Ru(O)H → RuH + O⁻, so the main value is unsure.", "CCSD(T) is unsure, since its triples move it by 0.83 eV for e⁻ + Ru(O)H → RuH⁺ + O + 2 e⁻ (and over 0.6 eV for 3 more thresholds).", "The singlet of Ru(O)H⁺ lies too close to its triplet to be sure of its spin.", "The quintet of Ru(O)H⁻ lies too close to its triplet to be sure of its spin.", "In the reference determinant of B2GP-PLYP-D3(BJ), Ru(O)H⁻ is a mixture of spins (⟨S²⟩ is 2.27, against 2.00 for a pure triplet), which makes B2GP-PLYP-D3(BJ) less sure.", "The methods disagree on the spin of RuH⁺: the triplet is lower in ωB97M-V, by up to 0.20 eV. The relaxed RuH⁺ is taken as the quintet in every method.", "In ωB97M-V, RuH⁻ is a mixture of spins (⟨S²⟩ is 2.32, against 2.00 for a pure triplet), and no energy is corrected for that.", "The methods disagree on the spin of RuO⁺: the quartet is lower in PBE0-D3(BJ) and r²SCAN-D4, by up to 0.39 eV. The relaxed RuO⁺ is taken as the doublet in every method.", "In the reference determinant of CCSD(T), RuO⁺ is a mixture of spins (⟨S²⟩ is 1.04, against 0.75 for a pure doublet), which makes CCSD(T) less sure.", "In the reference determinant of B2GP-PLYP-D3(BJ), RuO⁻ is a mixture of spins (⟨S²⟩ is 4.10, against 3.75 for a pure quartet), which makes B2GP-PLYP-D3(BJ) less sure.", "In the reference determinant of B2GP-PLYP-D3(BJ), Ru(O)H⁻ at the neutral's structure is a mixture of spins (⟨S²⟩ is 2.43, against 2.00 for a pure triplet), which makes B2GP-PLYP-D3(BJ) less sure."]}, "run_times": ["search over shapes, conformers and spins, with the learned potential OrbMol-v2, 2 runs (2 to 3 atoms): 9 to 12 s each on 4 vCPUs (AMD EPYC).", "ωB97X-D3(BJ) relaxations of a neutral species, with its vibrations, and its single points in four functionals and with spin–orbit coupling, and its ions at that structure, its Hartree–Fock orbitals and its dipole in small fields, in PySCF, 5 runs (1 to 3 atoms): 6 to 413 s each on 4 vCPUs (AMD EPYC).", "CCSD(T) in a quadruple-zeta basis, in PySCF, 6 runs (2 to 3 atoms): 57 to 236 s each on 8 vCPUs (AMD EPYC, Intel Xeon).", "search over the ions' shapes, conformers and spins, with the learned potential OrbMol-v2 (3 atoms): 30 s on 4 vCPUs (AMD EPYC).", "ωB97X-D3(BJ) relaxations of a cation, with its vibrations, and its single points in four functionals and with spin–orbit coupling, in PySCF, 5 runs (1 to 3 atoms): 4 to 333 s each on 4 vCPUs (AMD EPYC).", "ωB97X-D3(BJ) relaxations of an anion, with its vibrations, and its single points in four functionals and with spin–orbit coupling, in PySCF, 5 runs (1 to 3 atoms): 4 to 568 s each on 4 vCPUs (AMD EPYC).", "CCSD(T) in a quadruple-zeta basis, in PySCF, 9 runs (1 to 2 atoms): 4 to 128 s each on 4 vCPUs (AMD EPYC)."]}